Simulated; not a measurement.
{"formula": "SrAu4Al8Si", "space_group": "P4mm", "property": "surface energy and work function", "of": {"face": "(1 0 3)", "terminations": ["half a plane of Al, with Al at 0.50 Å, Al at 0.84 Å and Si at 1.08 Å beneath it as cut", "half a plane of Al, with Al at 0.36 Å and Au at 0.60 Å beneath it as cut"]}, "method": {"name": "r²SCAN on a slab", "program": "dft", "known_error": "In our r²SCAN tests, work functions were 0.2 eV too low on average and up to 0.7 (37 faces of 16 crystals), and five elements' mean surface energies within 21% of measurement; compounds' are untested."}, "notes": ["The surface stress is rough: in our test on one face of a metal, it went from 0.8 to 1.9 N/m with the mesh and the thickness.", "The cut leaves half of one plane on each side, and a face that ends in a whole plane can have very different values.", "The slab's two sides differ, so its energy and stress are their means, and any pair of numbers is in the order of the terminations.", "The slab is bare and stoichiometric. A learned potential (PET-OMat) chose its cut and starting positions, from which r²SCAN relaxed it, with its middle held. A reconstruction may have been missed, and no other thickness was tried.", "The values leave out spin–orbit coupling."], "caution": "Some of these results are doubtful; see the notes after them.", "structure": {"cell": {"a": 4.277, "c": 14.438}, "sites": [["Sr", "1a", 0, 0, 0], ["Au", "1a", 0, 0, 0.2874], ["Au", "1a", 0, 0, 0.7009], ["Au", "1b", 0.5, 0.5, 0.4946], ["Au", "1b", 0.5, 0.5, 0.9075], ["Al", "2c", 0.5, 0, 0.1887], ["Al", "2c", 0.5, 0, 0.3915], ["Al", "2c", 0.5, 0, 0.5993], ["Al", "2c", 0.5, 0, 0.8037], ["Si", "1b", 0.5, 0.5, 0.0827]], "relaxed_in": "r²SCAN", "starting_structure": "a calculated one, made by putting other elements into a structure from the Materials Project or the Crystallography Open Database and relaxing it with the learned potential PET-OMat", "slab": {"atoms": 112, "thickness_A": 12.8, "surface_cell": {"a": 4.28, "b": 38.63, "gamma": 90.0}}}, "values": {"mean_surface_energy_J_per_m2": 1.14, "work_function_eV": [4.19, 3.91], "mean_tensile_surface_stress_averaged_over_directions_N_per_m": 0.1, "outer_atoms_move_out_from_slab_middle_A": [{"Al": -0.47}, {"Al": -0.24}]}, "ground_state": {"method": "r²SCAN", "program": "dft", "energy_above_hull_meV_per_atom": 13, "magnetic_order": "none"}, "notes_on_the_results": {"notes": ["Relaxing forms new Al–Al bonds of 2.66 Å in place of severed ones.", "It moves Al atoms by up to 2.7 Å, so the values are of a face that has rearranged, and may no longer end as it was cut.", "The cut breaks 9.7 Au–Al (2.57 to 2.62 Å), 6.1 Sr–Al (3.46 to 3.55 Å), 3.0 Al–Al (2.93 to 2.95 Å), 2.4 Sr–Au (3.31 Å), 2.4 Sr–Si (3.25 Å), 1.2 Al–Si (2.63 Å) and 1.2 Au–Si (2.53 Å) bonds per nm², besides 10.9 Al–Al (3.00 to 3.02 Å) contacts, for the two new faces together.", "Another cut of this face gives 1.1 J/m², as the mean of its two sides.", "The remaining notes are on the crystal's structure and ground state.", "The crystal lies 13 meV per atom above another structure of this formula, one built by analogy with a form of SmAu₄Al₈Si, in space group I4/mmm."]}, "run_times": {"this_property": ["The learned potential PET-OMat, first guess at the structure, which DFT may not use (14 atoms): 7 s on 4 vCPUs (Intel Xeon).", "The learned potential PET-OMat, screening and relaxations of candidate slabs, 3 runs (at most 112 atoms): from 47 s (1 face) to 5.7 min (14 faces) on 16 vCPUs (AMD EPYC), summing to 9.4 min.", "r²SCAN relaxation in a fixed cell, 5 runs (cell with vacuum): from 19 s (14 atoms, 81 k-points, 5 steps) to 3.8 min (112 atoms, 9 k-points, 5 steps) on 16 vCPUs, summing to 8.1 min.", "r²SCAN single point, 9 runs: from 13 s (14 atoms, 845 k-points) to 5.9 min (112 atoms, 26 k-points, cell with vacuum) on 16 vCPUs (AMD EPYC), summing to 13 min.", "r²SCAN single point (14 atoms, 169 k-points, cell with vacuum): 22 s on 4 vCPUs (AMD EPYC).", "Together these used 8.2 vCPU-hours.", "These runs were for 5 cuts of its faces together."]}}